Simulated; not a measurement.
{"formula": "Rb2Pd(NO2)2Cl2", "space_group": "Cmce", "property": "refractive index and optical absorption", "method": {"name": "r²SCAN by independent particles, moved to HSE06's gap, without excitons, local fields, phonons or spin–orbit coupling", "program": "dft", "known_error": "In our tests on 54 crystals with direct gaps over 1.2 eV, it missed the refractive index measured below the gap by 3% on average, while Abbe numbers were about a quarter too high, and absorption near the edge was often only half the measured."}, "notes": ["If this gap lies between the filled and the empty d levels of Pd, excitations within that shell can absorb light far below it.", "The onsets share the error of HSE06's gap. We have no test on such crystals, and in our tests on nine compounds of Pd, Pt or Ir without moments, none an oxide, fluoride or chloride, HSE06 missed the measured gap by 0.3 eV on average, either way.", "Coordinates of k are in the reciprocal axes of the conventional cell.", "The remaining notes are on the crystal's structure and ground state.", "In our tests on compounds of Rh, Ir, Pd, Pt or Au with oxygen or a halogen, the gap in r²SCAN was typically 30 to 50% narrower than HSE06's, which may itself be too wide."], "values": {"refractive_index_at_long_wavelengths": 1.83, "electronic_permittivity": 3.33, "refractive_index_at_589_nm": 1.92, "refractive_index_at_589_nm_by_polarisation": {"along a": 1.89, "along b": 1.94, "along c": 1.93}, "birefringence_at_long_wavelengths": 0.024, "birefringence_at_589_nm": 0.054, "abbe_number": 9.5, "onset_of_direct_absorption_at_1_per_μm_eV": 3.29, "onset_above_band_gap_eV": 0.08, "onset_of_direct_absorption_at_10_per_μm_eV": 3.33, "direct_absorption_at_589_nm_per_μm": 0, "efficiency_of_an_ideal_solar_cell_0.5_μm_thick_by_direct_absorption_percent": 2.2}, "structure": {"cell": {"a": 15.186, "b": 7.646, "c": 7.745}, "sites": [["Rb", "8d", 0.3632, 0, 0], ["Pd", "4a", 0, 0, 0], ["N", "8d", 0.1332, 0, 0], ["Cl", "8f", 0, 0.2146, 0.2151], ["O", "16g", 0.1741, 0.104, 0.9075]], "relaxed_in": "r²SCAN", "starting_structure": "a measured one from the Crystallography Open Database"}, "ground_state": {"method": "r²SCAN", "program": "dft", "energy_above_hull_meV_per_atom": 48, "magnetic_order": "none"}, "notes_on_the_results": {"notes": ["Every transition is moved up by 1.27 eV, which makes the least direct gap 3.29 eV, as in HSE06. The band gap in HSE06 is 3.21 eV, and without phonons nothing is absorbed between the two.", "The transition across r²SCAN's least direct gap, at the zone-boundary point k = (1, 0, 0), is weak: its Kane energy 2|p|²/m is 0.05 eV, as a mean over polarisations (0.00 along a, 0.00 along b and 0.15 along c). The first transition at that point whose mean Kane energy is 1 eV or more lies 1.37 eV higher. But absorption is strong just above that gap, so the transition across the least direct gap doesn't describe the edge.", "Some polarisation reaches 1 per μm at 3.29 eV, and at 4.08 eV all of them do, a spread of 0.78 eV. By axis, it is first reached at 4.08 eV along a, 3.29 eV along b and 3.29 eV along c.", "Up to 10 eV, the mean ε₂, smoothed, has 5 peaks, of which the lowest in energy and the most prominent are 3.3 at 3.5 eV, 4.0 at 4.6 eV, 2.5 at 6.4 eV and 5.6 at 6.9 eV."]}, "run_times": {"this_property": ["HSE06 single point with band energies (22 atoms, 3×3×3 k-mesh, bands at 9 k-points): 40 s on 16 vCPUs (AMD EPYC).", "r²SCAN single point with independent-particle optics, 2 runs (22 atoms, 36 k-points): 23 s (1 k-point for the optics, 46 empty bands) and 7.7 min (96 empty bands) on 4 vCPUs (AMD EPYC).", "Together these used 43 vCPU-minutes."]}}